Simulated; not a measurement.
{"material": "amorphous Ta₅₁Si₁₉Al₁₅Ti₁₅ oxide", "nominal_atomic_percent": {"Al": 4.72, "O": 68.55, "Si": 5.97, "Ta": 16.04, "Ti": 4.72}, "how_its_cells_were_made": "The learned potential PET-MAD-S 1.6 cooled 6 melts of about 100 atoms (starting temperature 3900 to 4300 K) at 87 to 94 K/ps, with its pressure corrected to DFT's, to 45% of their starting temperature, and then to 300 K in a few ps. VASP, in r²SCAN+rVV10 without spin, then relaxed each glass's atoms and volume at 0 K. Springs kept the hot anions from pairing. So fast a quench leaves more disorder than a real glass has, and the composition may really crystallise or unmix.", "cells": 6, "density": {"method": "The volume that VASP's r²SCAN+rVV10 gave after the learned potential's quench.", "known_error": "It was 4% from the measured density (root mean square) in 45 oxide glasses and dense films.", "g_per_cm3": 5.59}, "thermal_conductivity": {"method": "Calculated by the harmonic theory of Allen and Feldman, in r²SCAN+rVV10 without spin, by our plane-wave PAW DFT code. That relaxed each cell's atoms again at its volume, to 0.003 eV/Å, and found its force constants by perturbation theory, at 500 eV and Γ. They were interpolated to 4×4×4 wavevectors, with the long-ranged forces of the Born charges. A mode's diffusivity sums its couplings to the others by the heat flux, and we gave that sum's delta function a Gaussian's standard deviation of 1.2 to 1.3 meV, which is four spacings of the lower half of the modes. The modes have Bose–Einstein statistics, and the structure is frozen at every temperature. Anharmonicity, the long free paths of sound waves, any electrons' heat and a film's interfaces are left out.", "known_error": "It usually reads low, and it failed its check on films. For about 55 bulk oxide glasses at room temperature, it gave a median 0.8 of the measured value, and 0.65 to 1.1 for eight in ten. About a quarter of those were measured as diffusivities, which we multiplied by our own heat capacities. For 19 oxide and nitride films the median was 0.8 too, but that range was 0.5 to 1.6, and it predicted the changes between one laboratory's films no better than assuming none. In–Zn and In–Ga–Zn oxides read 0.45 to 0.75, and no oxide of Hf or Zr could be checked. Other temperatures are nearly unchecked, and the cold values can be much lower still, as Si₃N₄'s was at 100 K.", "numerical_tests": "In tests on three to fourteen oxide cells each, other k-points, a higher cutoff or HSE06 moved the value at 300 K by under 2%. Twice the atoms moved Al₂O₃'s by 2%, and SiO₂'s by −1 ± 8%. VASP's force constants, with our own sum, agreed within 3% in two cells.", "at_300_k_w_per_m_k": 0.704, "its_standard_error_over_the_cells": 0.02, "by_cell_at_300_k_w_per_m_k": {"1": 0.737, "2": 0.708, "3": 0.619, "4": 0.686, "5": 0.72, "6": 0.757}, "thermal_diffusivity_at_300_k_mm2_per_s": 0.328, "by_temperature_w_per_m_k": {"100 K": 0.353, "150 K": 0.483, "200 K": 0.578, "250 K": 0.65, "300 K": 0.704, "400 K": 0.778, "500 K": 0.824, "600 K": 0.852}}, "minimum_thermal_conductivity": {"method": "Cahill and Pohl's formula, for comparison, with the speeds of sound from Voigt's averages of VASP's r²SCAN+rVV10 elastic constants. For those a learned potential proposed how the ions follow a strain.", "known_error": "For about 75 oxides and nitrides, the value at 300 K was a median 1.0 times the measured one, and 0.7 to 1.6 for eight in ten. Such cells' Young's moduli average about a fifth under the measured ones, so the speeds are probably a tenth low.", "longitudinal_and_transverse_speeds_km_per_s": [4.45, 2.53], "at_300_k_w_per_m_k": 0.86, "at_high_temperature_w_per_m_k": 0.94}, "thermodynamics": {"method": "Our harmonic sums over the same r²SCAN+rVV10 modes of our DFT code, at constant volume.", "known_error": "They weren't checked against measurements. They leave out anharmonicity, expansion, the glass transition and the configurational entropy.", "heat_capacity_j_per_g_k": {"100 K": 0.154, "150 K": 0.233, "200 K": 0.296, "250 K": 0.345, "300 K": 0.384, "400 K": 0.438, "500 K": 0.471, "600 K": 0.492}, "vibrational_entropy_at_300_k_j_per_k_and_mole_of_atoms": 18.0, "zero_point_energy_mev_per_atom": 80.7}, "vibrations": {"method": "Our sums over the same harmonic r²SCAN+rVV10 modes and Allen–Feldman diffusivities of our DFT code, with the cells pooled. A participation ratio is 1 where all atoms share a mode's energy equally.", "known_error": "They weren't checked against measurements. In four cells of various glasses, VASP's wavenumbers agreed within about 5 cm⁻¹ (root mean square). So small a cell describes the lowest band poorly, and overstates a localised mode's participation ratio.", "columns": ["per cent of the modes", "their mean diffusivity in mm²/s", "per cent of the conductivity at 300 K", "their mean participation ratio at Γ", "per cent of the infrared intensity at Γ, by the Born charges of every cell"], "by_wavenumber_per_cm": {"0 to 100": [8.9, 0.57, 21.9, 0.23, 0.5], "100 to 200": [15.2, 0.372, 23.7, 0.36, 2.7], "200 to 300": [15.5, 0.33, 19.9, 0.41, 8.1], "300 to 400": [13.8, 0.286, 13.8, 0.38, 11.5], "400 to 500": [11.2, 0.209, 7.1, 0.29, 10.7], "500 to 600": [8.7, 0.182, 4.1, 0.23, 13.3], "600 to 700": [7.8, 0.225, 3.6, 0.2, 18.4], "700 to 800": [5.2, 0.284, 2.4, 0.2, 11.4], "800 to 900": [4.6, 0.298, 1.8, 0.19, 9.9], "900 to 1000": [4.8, 0.249, 1.2, 0.15, 7.3], "1000 to 1100": [3.5, 0.187, 0.5, 0.1, 4.9], "1100 to 1200": [0.8, 0.078, 0.0, 0.03, 1.3]}}, "dielectric_response": {"method": "Perturbation theory in r²SCAN+rVV10 by our DFT code, on a shifted 2×2×2 mesh, with the ions' part from the harmonic modes at Γ. One soft mode can dominate that part in a cell, so these are medians over every cell.", "known_error": "These weren't themselves checked against measurements. In 356 oxide cells both constants were a median 2% above those of a method in VASP, whose static constant erred by about 25% against measured oxides. That one was 1.6 to 1.8 times too high for five of nine films with much La or Zr, and only 0.4 to 0.6 of the four highest measured constants, those of Nb₂O₅, SrTa₂O₆, LaLuO₃ and a bismuth borate.", "electronic_dielectric_constant": 3.73, "static_dielectric_constant": 13.8, "mean_born_charges_e": {"Al": 3.21, "O": -2.22, "Si": 3.81, "Ta": 5.76, "Ti": 4.75}}, "run_times": ["r²SCAN+rVV10 relaxation, perturbation theory with a field and Allen–Feldman sums in our DFT code, 6 runs (98 to 102 atoms): 499 to 600 s each on 16 vCPUs (AMD EPYC)."]}